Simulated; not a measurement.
{"formula": "HfMnAl", "space_group": "Amm2", "property": "relaxed structure and formation energy", "method": {"name": "r²SCAN", "program": "dft", "known_error": "On magnetic metals in our tests, it missed measured formation enthalpies by 0.08 eV per atom and volumes by 2% on average. Its competing phases and elements may have used any of our builds. Put on one zero, their energies agreed within 0.13 meV per atom in nine of ten, but about one magnetic run in fifty ended in another state."}, "notes": ["A learned potential took the relaxation's first steps, and DFT finished it. No distortion of lower symmetry was looked for, except any that an order of spins or orbitals brings, so the crystal may be unstable against one.", "The values with spin–orbit coupling rest on a further run, with no atom moved and the spins started along c. All the others leave it out.", "The hull is built from a list of measured and predicted phases of these elements, in the same method. Most of those were relaxed by a learned potential and then loosely by DFT, which in a few left the potential's cell as it was.", "In our tests the cohesive energies of 22 transition metals missed by 0.4 eV per atom on average, and a compound carries its elements' errors in proportion.", "The states at the Fermi level are averaged over about 0.1 eV.", "A label such as Hf1 counts that element's sites, in the structure's order.", "The formation energy is relative to hcp Hf, antiferromagnetic δ-Mn (lower in r²SCAN than its usual form) and fcc Al.", "The relaxed crystal is itself among the listed phases, one from the Materials Project.", "r²SCAN can give a metal moments that are too large, or that the real one lacks, and can choose the wrong order.", "r²SCAN's large moments on Mn made several metals' volumes over 5% too large in our tests."], "caution": "Some of these results are doubtful; see the notes after them.", "structure": {"cell": {"a": 8.472, "b": 5.201, "c": 9.031}, "sites": [["Hf", "4c", 0.1809, 0, 0], ["Hf", "4c", 0.3107, 0, 0.3361], ["Mn", "2a", 0, 0, 0.4983], ["Mn", "2b", 0.5, 0, 0.8382], ["Mn", "4d", 0, 0.2369, 0.2544], ["Al", "4c", 0.2434, 0, 0.6729], ["Al", "4e", 0.5, 0.2435, 0.0827]], "relaxed_in": "r²SCAN", "before_relaxation": {"source": "a calculated one from the Materials Project", "space_group": "Amm2", "cell": {"a": 8.404, "b": 5.254, "c": 9.057}, "sites": [["Hf", "4c", 0.182, 0, 0], ["Hf", "4c", 0.3049, 0, 0.3365], ["Mn", "2a", 0, 0, 0.4997], ["Mn", "2b", 0.5, 0, 0.8384], ["Mn", "4d", 0, 0.2408, 0.2545], ["Al", "4c", 0.2442, 0, 0.6708], ["Al", "4e", 0.5, 0.2428, 0.0822]]}}, "values": {"formation_energy_eV_per_atom": -0.389, "energy_above_hull_meV_per_atom": 1, "cohesive_energy_eV_per_atom": 4.78, "band_gap_eV": 0.0, "states_at_fermi_level_per_eV_per_atom": 0.61, "unenhanced_sommerfeld_coefficient_mJ_per_K2_per_mol_of_atoms": 1.43, "density_g_per_cm3": 8.69, "volume_Å3_per_atom": 16.58, "magnetic_order": "ferrimagnetic", "kind_of_order_is_decided_in_this_method": true, "net_moment_μB_per_formula_unit": 1.0, "formation_energy_with_spin_orbit_eV_per_atom": -0.391, "band_gap_with_spin_orbit_eV": 0.0, "states_at_fermi_level_with_spin_orbit_per_eV_per_atom": 0.61, "dimensions_of_bonding": 3, "is_polar": true, "nearest_neighbours_Å": {"Mn–Mn": 2.46, "Al–Al": 2.53, "Mn–Al": 2.55, "Hf–Al": 3.0, "Hf–Mn": 3.0}, "neighbours": {"Hf1": "5 Al (1 at 3.00 and 4 at 3.08 Å), 7 Mn (6 at 3.02 and 1 at 3.07 Å) and 4 Hf (1 at 3.07, 2 at 3.19 and 1 at 3.23 Å)", "Hf2": "5 Mn (2 at 3.00, 1 at 3.01 and 2 at 3.06 Å), 7 Al at 3.04 to 3.09 Å and 4 Hf (2 at 3.19, 1 at 3.21 and 1 at 3.23 Å)", "Mn1 and Mn3": "4 Mn at 2.46 to 2.74 Å, 2 Al at 2.58 to 2.60 Å and 6 Hf at 3.00 to 3.02 Å [icosahedron]", "Mn2": "6 Al (2 at 2.55, 2 at 2.64 and 2 at 2.67 Å) and 6 Hf (4 at 3.06 and 2 at 3.07 Å) [icosahedron]", "Al1": "4 Mn (2 at 2.58, 1 at 2.60 and 1 at 2.64 Å), 2 Al at 2.68 Å and 6 Hf at 3.00 to 3.09 Å [icosahedron]", "Al2": "4 Al (1 at 2.53, 1 at 2.67 and 2 at 2.68 Å), 2 Mn at 2.55 and 2.67 Å and 6 Hf (2 at 3.05, 2 at 3.07 and 2 at 3.08 Å) [icosahedron]"}, "lowest_mixture_of_other_formulas": [{"formula": "Hf2MnAl3", "space_group": "P6_3/mmc", "share_of_atoms": 0.667, "formation_energy_eV_per_atom": -0.489, "structure_is_from": "Alexandria"}, {"formula": "HfMn2", "space_group": "P6_3/mmc", "share_of_atoms": 0.333, "formation_energy_eV_per_atom": -0.192, "structure_is_from": "the Materials Project"}], "energy_above_that_mixture_meV_per_atom": 1}, "notes_on_the_results": {"notes": ["Learned potentials relaxed some other structures of this formula and put them higher, and DFT didn't calculate them. The nearest is in space group P-62m, and is estimated to lie about 125 meV per atom higher.", "In its magnetic order, a distortion strains the crystal by up to 0.8% and shifts atoms by up to 0.02 Å, which is averaged out in the structure that is given."]}, "run_times": {"relaxation_and_ground_state": ["The learned potential PET-OMat, first guess at the structure, which DFT may not use (12 atoms): 8 s on 4 vCPUs (AMD EPYC).", "r²SCAN single point, 2 runs (12 atoms, spin-polarised): 32 s (48 k-points) and 88 s (180 k-points, light settings) on 4 vCPUs.", "r²SCAN relaxation (12 atoms, 216 k-points, spin-polarised, 7 steps): 1.9 min on 4 vCPUs (Intel Xeon 6975P-C).", "r²SCAN single point, 6 runs (12 atoms, spin-polarised, light settings): from 34 s (192 k-points) to 52 s (180 k-points) on 4 vCPUs (AMD EPYC), summing to 4.3 min.", "r²SCAN single point, 19 runs (spin-polarised): from 16 s (12 atoms, 180 k-points, light settings) to 80 s (24 atoms, 240 k-points) on 16 vCPUs (AMD EPYC), summing to 11 min.", "r²SCAN single point (12 atoms, 500 k-points, spin-polarised): 59 s on 16 vCPUs (Intel Xeon).", "r²SCAN relaxation, 6 runs (spin-polarised): from 29 s (12 atoms, 180 k-points, 6 steps) to 1.9 min (24 atoms, 90 k-points, 7 steps) on 16 vCPUs (AMD EPYC), summing to 7.0 min.", "r²SCAN single point with band energies (12 atoms, 480 k-points, bands at 326 k-points, spin-polarised): 86 s on 16 vCPUs (AMD EPYC).", "r²SCAN single point with density of states (12 atoms, 108 k-points, 864-point k-mesh for the density of states, spin-polarised): 39 s on 16 vCPUs (AMD EPYC).", "r²SCAN+SOC single point with density of states (12 atoms, 108 k-points, 864-point k-mesh for the density of states): 2.4 min on 16 vCPUs (AMD EPYC).", "Together these used 6.7 vCPU-hours."]}}